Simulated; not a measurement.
{"formula": "Sm3Rh", "space_group": "Pnma", "property": "orbital make-up of the electronic states", "method": {"name": "r²SCAN, with Löwdin's projections of the states", "program": "our DFT code", "known_error": "In our tests on 61 crystals, our DFT code and VASP agreed within 0.05 eV on a centre and 1 point on a share nine times in ten, but another choice of orbitals often changes a share by 10 to 60% of itself, and typically moves a centre by 0.1 eV, or by 0.3 for an early metal's d and 0.7 for a metal's p."}, "notes": ["Our DFT code projects the states on free atoms' orbitals, made orthogonal by Löwdin's method, and our own script averages over energy, so counts and shares are approximate.", "A shell's centre is the mean energy of the middle 80% of its filled states, over all its element's atoms, and its marks are the means around their 10% and 90% points. Its count includes its share of the bonds, so a formally empty shell has one too.", "Energies are from the Fermi level, and states are counted down to −12 eV, or −17 for Sm 5d. A shell may have gaps between its marks, so its centre is a mean and needn't be a level. Weight in a distant band can pull a mark far out, and the centre too.", "Densities of states are of both spins, and are converged to about 5%, except beside narrow peaks and in dips. Those at the Fermi level are averaged over about 0.1 eV, so beside a steep edge they take in its tail.", "The rest of the states lies in shells that aren't named, such as most elements' outer s, or in no orbital, as between the atoms. Most metals' empty p shells aren't projected on, so their neighbours' counts and shares take in part of that weight.", "The d shell of Sm is wide enough to take in part of the neighbours' states, so its weight in the filled states and at the Fermi level can be too high.", "The remaining notes are on the crystal's structure and ground state.", "Sm is calculated as trivalent, with its 4f electrons held in the core, so their moment and levels are left out. Its PAW file is pslibrary's, regenerated with an added f projector that was set by agreement with VASP."], "caution": "The crystal's structure or ground state is in some doubt; see the notes after the results.", "structure": {"cell": {"a": 7.224, "b": 9.826, "c": 6.421}, "sites": [["Sm", "4c", 0.0381, 0.25, 0.1435], ["Sm", "8d", 0.172, 0.0661, 0.6735], ["Rh", "4c", 0.3788, 0.25, 0.9376]], "relaxed_in": "r²SCAN", "starting_structure": "a calculated one from the Materials Project"}, "values": {"filled_shells": {"Sm 5d": {"electrons_per_atom": 2.1, "centre_eV": -1.53, "lower_mark_eV": -3.1, "upper_mark_eV": -0.2}, "Rh 4d": {"electrons_per_atom": 8.4, "centre_eV": -2.65, "lower_mark_eV": -3.2, "upper_mark_eV": -1.9}}, "states_at_the_fermi_level_per_eV_per_atom": 0.94, "mean_states_per_eV_per_atom_in_ranges_from_the_fermi_level": {"−1.5 to 0 eV": 0.78, "−0.3 to 0 eV": 0.96, "0 to 0.3 eV": 0.91, "0 to 1.5 eV": 1.18}, "shares_at_the_fermi_level_percent": {"Sm 5d": 80, "Rh 4d": 7, "the rest": 13}, "states_at_the_fermi_level_per_eV_per_atom_of_its_element": {"Sm 5d": 1.0, "Rh 4d": 0.27}}, "ground_state": {"method": "r²SCAN", "program": "our DFT code", "energy_above_hull_meV_per_atom": 0, "magnetic_order_without_4f_moments": "ferromagnetic", "kind_of_order_is_decided_in_this_method": false}, "notes_on_the_results": {"notes": ["Within 1.5 eV of the Fermi level the density of states, per eV and atom and averaged over about 0.1 eV, is highest (1.41) at +1.25 eV. Within 1.5 eV of the Fermi level it is lowest (0.58) at −1.10 eV.", "The remaining notes are on the crystal's structure and ground state.", "The magnetic order is undecided, since the lowest states are too close to rank with confidence. DFT often gives a metal weak moments, outside its 4f shells, that the real one lacks, so this one's may not be real."]}, "run_times": {"this_property": ["Our DFT code, r²SCAN single point with density of states (16 atoms, 120 k-points, 630-point k-mesh for the density of states, spin-polarised): 2.7 min on 16 vCPUs (AMD EPYC)."]}}